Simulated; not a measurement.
{"formula": "Fe3Co2Pt3", "space_group": "Immm", "property": "relaxed structure and formation energy", "method": {"name": "r²SCAN", "program": "dft", "known_error": "On magnetic metals in our tests, it missed measured formation enthalpies by 0.08 eV per atom and volumes by 2% on average. Its competing phases and elements may have used any of our builds. Put on one zero, their energies agreed within 0.13 meV per atom in nine of ten, but about one magnetic run in fifty ended in another state."}, "notes": ["A learned potential took the relaxation's first steps, and DFT finished it. No distortion of lower symmetry was looked for, except any that an order of spins or orbitals brings, so the crystal may be unstable against one.", "The values with spin–orbit coupling rest on a further run, with no atom moved and the spins started along c. All the others leave it out.", "The hull is built from a list of measured and predicted phases of these elements, in the same method. Most of those were relaxed by a learned potential and then loosely by DFT, which in a few left the potential's cell as it was.", "In our tests the cohesive energies of 22 transition metals missed by 0.4 eV per atom on average, and a compound carries its elements' errors in proportion.", "The states at the Fermi level are averaged over about 0.1 eV.", "A label such as Fe1 counts that element's sites, in the structure's order.", "The formation energy is relative to ferromagnetic bcc Fe, ferromagnetic fcc Co (lower in r²SCAN than its usual form) and fcc Pt.", "Our list of phases has no other structure of this formula, so none was compared.", "r²SCAN puts the magnetic metals Cr, Fe and Co too low in energy beside many of their compounds, so one that has been made can seem unstable, most of all where that element is among its competing phases. In our tests, the formation energies of CoSb, Co₂P, Zr₂Co, HfCo₂, FeGe, FeSi and Cr₃Si lay about 0.1 to 0.2 eV per atom above measured ones, but those of Pt's alloys with Cr or Fe (CrPt₃, FePt, FePt₃ and Fe₃Pt) lay about as far below.", "r²SCAN can give a metal moments that are too large, or that the real one lacks, and can choose the wrong order."], "structure": {"cell": {"a": 3.686, "b": 3.806, "c": 14.979}, "sites": [["Fe", "2a", 0, 0, 0], ["Fe", "4j", 0.5, 0, 0.3637], ["Co", "4i", 0, 0, 0.2507], ["Pt", "2c", 0.5, 0.5, 0], ["Pt", "4j", 0.5, 0, 0.1301]], "relaxed_in": "r²SCAN", "before_relaxation": {"source": "a calculated one from the Alexandria database", "space_group": "Immm", "cell": {"a": 3.711, "b": 3.814, "c": 15.061}, "sites": [["Fe", "2a", 0, 0, 0], ["Fe", "4j", 0.5, 0, 0.3664], ["Co", "4i", 0, 0, 0.2506], ["Pt", "2c", 0.5, 0.5, 0], ["Pt", "4j", 0.5, 0, 0.1305]]}}, "values": {"formation_energy_eV_per_atom": -0.216, "energy_above_hull_meV_per_atom": 70, "cohesive_energy_eV_per_atom": 5.28, "band_gap_eV": 0.0, "states_at_fermi_level_per_eV_per_atom": 0.66, "unenhanced_sommerfeld_coefficient_mJ_per_K2_per_mol_of_atoms": 1.56, "density_g_per_cm3": 13.76, "volume_Å3_per_atom": 13.13, "magnetic_order": "ferromagnetic", "kind_of_order_is_decided_in_this_method": true, "net_moment_μB_per_formula_unit": 14.11, "formation_energy_with_spin_orbit_eV_per_atom": -0.208, "band_gap_with_spin_orbit_eV": 0.0, "states_at_fermi_level_with_spin_orbit_per_eV_per_atom": 0.68, "dimensions_of_bonding": 3, "is_polar": false, "nearest_neighbours_Å": {"Fe–Co": 2.5, "Co–Pt": 2.58, "Fe–Pt": 2.65}, "neighbours": {"Fe1": "8 Pt (4 at 2.65 and 4 at 2.68 Å) and 4 Fe at 2.79 Å [cuboctahedron]", "Fe2": "4 Co (2 at 2.50 and 2 at 2.56 Å), 6 Pt (4 at 2.65 and 2 at 2.75 Å) and 2 Fe at 2.79 Å [cuboctahedron]", "Co": "4 Fe (2 at 2.50 and 2 at 2.56 Å), 4 Pt (2 at 2.58 and 2 at 2.61 Å) and 4 Co at 2.65 Å [cuboctahedron]", "Pt1": "8 Fe (4 at 2.65 and 4 at 2.75 Å) and 4 Pt at 2.72 Å [cuboctahedron]", "Pt2": "4 Co (2 at 2.58 and 2 at 2.61 Å), 6 Fe (4 at 2.65 and 2 at 2.68 Å) and 2 Pt at 2.72 Å [cuboctahedron]"}, "lowest_mixture_of_other_formulas": [{"formula": "FeCoPt2", "space_group": "P4/mmm", "share_of_atoms": 0.5, "formation_energy_eV_per_atom": -0.293, "structure_is_from": "OQMD"}, {"formula": "FeCo", "space_group": "Pm-3m", "share_of_atoms": 0.25, "formation_energy_eV_per_atom": -0.219, "structure_is_from": "the Materials Project"}, {"formula": "FePt", "space_group": "P4/mmm", "share_of_atoms": 0.25, "formation_energy_eV_per_atom": -0.341, "structure_is_from": "the Materials Project"}], "energy_above_that_mixture_meV_per_atom": 70}, "run_times": {"relaxation_and_ground_state": ["The learned potential PET-OMat, first guess at the structure, which DFT may not use (8 atoms): 7 s on 4 vCPUs (Intel Xeon).", "r²SCAN single point, 9 runs (8 atoms): from 11 s (96 k-points, spin-polarised) to 40 s (512 k-points, spin-polarised, light settings) on 4 vCPUs (AMD EPYC), summing to 3.5 min.", "r²SCAN single point, 19 runs (spin-polarised): from 14 s (8 atoms, 1,125 k-points) to 59 s (16 atoms, 256 k-points, light settings) on 16 vCPUs (AMD EPYC), summing to 9.3 min.", "r²SCAN relaxation, 5 runs (8 atoms, spin-polarised): from 11 s (384 k-points, 2 steps) to 45 s (1,125 k-points, 7 steps) on 16 vCPUs (AMD EPYC), summing to 1.9 min.", "r²SCAN single point with band energies (8 atoms, 1,125 k-points, bands at 327 k-points, spin-polarised): 32 s on 16 vCPUs (AMD EPYC).", "r²SCAN single point with density of states (8 atoms, 243 k-points, 1,944-point k-mesh for the density of states, spin-polarised): 16 s on 16 vCPUs (AMD EPYC).", "r²SCAN+SOC single point with density of states (8 atoms, 243 k-points, 1,944-point k-mesh for the density of states): 42 s on 16 vCPUs (AMD EPYC).", "Together these used 3.6 vCPU-hours."]}}